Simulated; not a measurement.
{"formula": "BaCu3Ti4O12", "space_group": "Im-3", "property": "band gap and magnetic moments under pressure", "method": {"name": "r²SCAN, from cells of slightly less and more volume with the shape and atoms relaxed, at 0 K", "program": "dft", "known_error": "In our tests of r²SCAN on nine mostly stiff crystals without moments, the gap's dE/d ln V was on average 1.0 eV from the measured one and its dE/dP 7 meV per GPa, though a soft crystal's error per GPa can be many times that, and those tests say nothing of a magnet's slopes."}, "notes": ["The remaining notes are on the crystal's structure and ground state.", "r²SCAN can choose the wrong magnetic order, or give one to a crystal that really has none."], "caution": "Some of these results are doubtful; see the notes after them.", "structure": {"cell": {"a": 7.484}, "sites": [["Ba", "2a", 0, 0, 0], ["Cu", "6b", 0, 0.5, 0.5], ["Ti", "8c", 0.25, 0.25, 0.25], ["O", "24g", 0, 0.1832, 0.3089]], "relaxed_in": "r²SCAN", "starting_structure": "a calculated one from the Open Quantum Materials Database"}, "values": {"gap_slope_with_pressure_meV_per_GPa": 0.1, "gap_slope_with_log_volume_eV": -0.03, "least_direct_gap_slope_with_log_volume_eV": -0.03, "log_moment_slope_with_log_volume": 0.23, "hydrostatic_bulk_modulus_GPa": 220}, "ground_state": {"method": "r²SCAN", "program": "dft", "energy_above_hull_meV_per_atom": 87, "band_gap_eV": 1.26, "magnetic_order": "antiferromagnetic"}, "notes_on_the_results": {"notes": ["With 2% less and more volume (steps of 0.02 in ln V), and the shape and atoms relaxed, in the same magnetic order, the pressure changes by +4.58 and −4.20 GPa, which is a bulk modulus of 220 GPa.", "The r²SCAN gap changes by −1 meV when squeezed and by −2 meV when stretched, so dE/d ln V is −0.03 eV and dE/dP is 0.1 meV per GPa. The two sides differ, so that slope is rough.", "The least direct gap changes by −1 meV when squeezed and by −2 meV when stretched, so its dE/d ln V is −0.03 eV and its dE/dP is 0.1 meV per GPa. The two sides differ, so that slope is rough.", "The integral of the spin density's size, which is 0.15 μB per atom, changes by −0.48% when squeezed and by +0.46% when stretched, so d ln m/d ln V is 0.23.", "A slope of under 1 eV in the volume is within the method's error, so even its sign is unsure.", "The remaining notes are on the crystal's structure and ground state.", "Without a U, the gap in r²SCAN of a compound with moments on an open d shell can be several times too narrow."]}, "run_times": {"this_property": ["r²SCAN relaxation in a fixed cell, 3 runs (40 atoms, 5×5×5 k-mesh, spin-polarised): from 27 s (2 steps) to 34 s (3 steps) on 16 vCPUs (AMD EPYC), summing to 93 s.", "r²SCAN single point with band energies, 3 runs (40 atoms, 5×5×5 k-mesh, bands at 20 k-points, spin-polarised): 22 to 28 s each on 16 vCPUs (AMD EPYC), summing to 75 s.", "Together these used 45 vCPU-minutes."]}}